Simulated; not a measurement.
{"formula": "EuHg", "space_group": "Pm-3m", "property": "magnetic ground state among collinear orders", "method": {"name": "r²SCAN", "program": "dft", "known_error": "On compounds whose moments are Eu's in our tests, it told rightly whether a magnet has a net moment or is an antiferromagnet in 40 of 65, gave a net moment to 25 of the 51 antiferromagnets, and gave moments to all 6 that have no magnetic order. Its competing phases and elements may have used one too. Put on one zero, their energies agreed within 0.13 meV per atom in nine of ten, but about one magnetic run in fifty ended in another state."}, "notes": ["The moments are spins alone, and a site's is that within a sphere whose radius is about 0.4 of its atom's shortest bond.", "The values with spin–orbit coupling rest on a further run, with no atom moved and the spins started along c. All the others leave it out.", "r²SCAN puts Eu's filled 4f levels too high, which narrows the gap of a compound of divalent Eu or closes it, and its volume can be 5% too small.", "r²SCAN can choose the wrong magnetic order in a metal."], "caution": "Some of these results are doubtful; see the notes after them.", "structure": {"cell": {"a": 3.859}, "sites": [["Eu", "1a", 0, 0, 0], ["Hg", "1b", 0.5, 0.5, 0.5]], "relaxed_in": "r²SCAN", "starting_structure": "a measured one from the Crystallography Open Database"}, "values": {"magnetic_order": "antiferromagnetic", "kind_of_order_is_decided_in_this_method": true, "net_moment_μB_per_formula_unit": 0.0, "site_moments_μB": {"Eu": [6.94, -6.94]}, "with_spin_orbit": {"sizes_of_spin_moments_μB": {"Eu": 6.89}}, "without_it_on_the_same_k_points": {"sizes_of_spin_moments_μB": {"Eu": 6.94}}, "list_of_orders": [{"order": "the ground state's order (spins opposed in 2/3 of the Eu–Eu pairs at 3.87 Å)", "energy_meV_per_magnetic_atom": -41}, {"order": "parallel spins", "energy_meV_per_magnetic_atom": 0}, {"order": "spins opposed in 1/3 of the Eu–Eu pairs at 3.87 Å", "energy_meV_per_magnetic_atom": 0.8}, {"order": "spins opposed in all of the Eu–Eu pairs at 3.87 Å", "energy_meV_per_magnetic_atom": 10.9}]}, "ground_state": {"method": "r²SCAN", "program": "dft", "energy_above_hull_meV_per_atom": 0}, "notes_on_the_results": {"notes": ["By their coarse meshes of k-points, the list's energies can be several meV off.", "Spins are opposed in 2/3 of the Eu–Eu pairs at 3.86 Å and in 2/3 at 5.46 Å. The spins form alternating (110) layers, 2.7 Å apart.", "This is the lowest state found from four collinear starts. The list's distances and energies, per Eu, are from rougher runs with fewer k-points, on the structure relaxed from parallel spins. With the two compared states relaxed and with the full k-points, this state lies 41 meV per Eu below parallel spins.", "In its magnetic order, a distortion strains the crystal by up to 1.2%, which is averaged out in the structure that is given.", "Spin–orbit coupling takes the ground state's density of states at the Fermi level from 0.69 to 0.82 per eV per atom."]}}